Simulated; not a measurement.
{"material": "amorphous SiO₂/largely crystalline HfO₂ with an oxide layer of 50% Ac and 50% P", "family": "dipole layers between amorphous silica and largely crystalline hafnia", "design": {"dopant": "P", "codopant": "Ac", "share": 50}, "added_cations_1e14_per_cm2": {"Ac": 3.63, "P": 3.63}, "method": "Learned potentials made this structure. NEP89 quenched the two films, and PET-MAD relaxed them, and then, with every mass set to 25 u, melted the middle of the stack at 5000 K, held it at 3200 K for 4.5 ps, cooled it to 1400 K in 9 ps and then to 100 K, and relaxed it. r²SCAN at 500 eV (PAW, Γ point, dipole correction) then relaxed it for up to 12 steps, towards 0.12 eV/Å. Atoms tagged 0 stayed where the potentials put them, and those tagged 2 moved as one body. The undoped stacks' and crystalline oxides' values were calculated beforehand in the DFT code, with the same PAW files. A threshold shift is the vacuum step of a blank, which is the same stack with a layer of HfO₂, less this stack's. In trials with P alone, no chain of bonds joined the silica to the hafnia in 3 of 16 cells. The shift of such a cell is that of two separate faces with the oxide between them, and not of a bonded gate stack.", "check_against_measurements": "This method missed its check: for six elements, differences between mean shifts were 0.32 V off, where 0.25 was allowed and predicting no change gives 0.44. That supports a large change's direction, and not its size. The other quantities are unchecked. No measured shift was compared for Ac. No measured shift was compared for P.", "limits": "There is no silicon channel, gate metal or fixed charge, and the layer was put at the interface by hand. The potentials have no explicit long-range electrostatics. PET-MAD's energies favour large dipoles more than r²SCAN's do, so it probably exaggerates differences between layers. The slab's free faces can set its gap. The melt's height is fixed by an assumed volume for each oxide, which the added thickness mostly repeats.", "note": "This is one small glass. Its step scatters from glass to glass by 0.6 to 1.2 V, depending on the layer, so only the mean of many is a prediction. A state's shares are as the DFT code divides it among the atoms, and another division would give other shares.", "zero_of_the_shifts": "The blank only adds HfO₂ to HfO₂, which should shift nothing, yet its vacuum step lies 0.26 ± 0.05 V from that of the stack with no layer, for an unknown cause. So the zero of these shifts is unsure by about that much, and those from the blank were mostly more negative than the measured ones.", "threshold_shift_of_all_cells_V": {"mean": -0.328, "standard_error": 0.091, "cells": 127, "mean_from_the_stack_with_no_layer": -0.067}, "r2SCAN": {"vacuum_step_hafnia_less_silica_eV": -2.446, "slab_gap_eV": 3.403, "highest_filled_state_shares": {"O": 0.95, "Si": 0.03, "Hf": 0.0, "P": 0.0, "Ac": 0.02}, "lowest_empty_state_shares": {"O": 0.39, "Si": 0.0, "Hf": 0.61, "P": 0.0, "Ac": 0.0}, "threshold_shift_V": 1.032, "largest_force_left_eV_per_angstrom": 0.536, "dopants": {"Ac": {"effective_coordination_number": 4.77, "oxygen_bond_angstrom": 2.504, "share_of_its_oxygens_on_Si": 0.53, "share_of_its_oxygens_on_Hf": 0.37}, "P": {"effective_coordination_number": 3.94, "oxygen_bond_angstrom": 1.54, "share_of_its_oxygens_on_Si": 0.12, "share_of_its_oxygens_on_Hf": 0.69}}, "Si_O_Si_bridges": 41, "oxygens_on_one_Si": 14, "O_O_bonds": 0}, "structure_from_the_learned_potentials": {"cell_angstrom": [10.5, 10.5, 30.0], "elements": "O O O O O Si Si O Si Si Si O Si Si O O O Si O Si Si O O Si Si Si O O O O O Si O O O O O O O O Si O O O Si O O O O O O O O Si O O O Si Si O Si Si Si O Si O Si O O O O O Hf O O O Hf O Hf O O O O O O O Hf O O O Hf Hf O O O O Hf O O O O O O Hf Hf O Hf O Hf O O Hf O O Hf Hf O O Hf O Hf O Hf O Hf O Hf O O Hf O Hf O O Hf O O O O O O O Hf Hf O P Ac O O P O O O Ac Ac O P O P O Ac O O O O O O O", "tags": "101011000000111100101101001100010011001110100001010111001011010010110110211222221212112212212221212111111112222111222112211211122212121221211211111111111111111111111111", "positions_angstrom": [[10.294, 7.441, 10.739], [6.463, 9.793, 5.177], [2.212, 0.736, 12.736], [7.145, 3.904, 5.558], [7.811, 6.013, 12.565], [9.367, 0.795, 8.959], [5.062, 9.721, 6.015], [4.737, 3.018, 6.101], [2.286, 0.317, 6.095], [1.471, 7.931, 7.364], [6.609, 5.971, 8.45], [3.157, 4.156, 7.831], [1.668, 5.905, 16.216], [0.281, 5.877, 10.766], [1.339, 8.235, 8.916], [9.28, 3.284, 15.669], [5.326, 6.929, 8.076], [5.747, 4.28, 6.293], [2.316, 4.438, 15.889], [3.699, 2.698, 7.291], [0.511, 8.792, 10.16], [5.247, 2.477, 10.998], [3.79, 0.089, 5.459], [8.22, 3.717, 16.824], [8.681, 3.822, 6.126], [6.807, 9.943, 8.444], [10.004, 10.013, 9.762], [4.329, 3.131, 13.339], [4.597, 8.189, 5.905], [6.177, 4.528, 7.844], [0.676, 4.201, 8.47], [3.987, 2.193, 10.036], [8.748, 3.639, 7.746], [8.982, 10.395, 5.238], [0.852, 6.241, 14.88], [6.861, 5.946, 10.022], [1.889, 9.407, 6.806], [8.011, 6.479, 7.73], [9.742, 2.222, 9.678], [7.742, 0.705, 8.918], [2.151, 4.399, 9.102], [4.516, 2.015, 8.51], [5.415, 4.988, 11.957], [9.978, 0.842, 7.454], [9.97, 1.032, 5.838], [5.452, 10.163, 7.554], [8.366, 7.775, 5.415], [2.858, 3.408, 10.214], [2.732, 6.909, 7.111], [1.625, 9.303, 11.215], [0.962, 0.732, 5.231], [6.776, 10.078, 12.386], [3.112, 0.863, 10.312], [2.834, 10.328, 11.506], [9.45, 2.54, 5.479], [2.49, 1.681, 6.968], [7.039, 3.027, 12.924], [7.912, 9.303, 5.756], [5.825, 9.192, 11.449], [6.265, 9.299, 9.846], [9.066, 6.73, 6.47], [6.547, 6.163, 11.614], [4.341, 6.862, 6.766], [4.889, 5.607, 5.861], [5.57, 3.368, 12.358], [9.337, 5.275, 5.788], [9.743, 3.72, 9.025], [4.244, 9.608, 11.773], [0.046, 7.358, 6.8], [1.782, 5.72, 10.007], [9.587, 4.891, 10.163], [7.828, 9.237, 7.39], [9.488, 9.319, 23.283], [0.522, 4.008, 19.622], [6.843, 2.948, 16.621], [0.101, 0.569, 23.004], [6.82, 7.568, 24.374], [5.668, 2.319, 24.813], [4.229, 2.317, 23.294], [2.86, 9.31, 24.756], [9.405, 9.309, 20.99], [0.416, 5.819, 24.819], [6.328, 4.314, 19.067], [5.669, 5.822, 24.813], [8.772, 3.543, 18.462], [9.12, 2.226, 20.97], [6.82, 4.069, 24.379], [2.859, 5.814, 24.767], [6.187, 7.387, 19.091], [0.102, 4.067, 23.007], [9.485, 2.319, 23.286], [4.924, 5.678, 19.477], [2.823, 0.567, 22.808], [5.349, 4.067, 22.997], [2.86, 2.309, 24.772], [3.704, 7.586, 19.188], [9.487, 5.819, 23.282], [3.519, 4.229, 19.15], [0.416, 2.316, 24.823], [4.0, 9.284, 21.179], [6.586, 2.169, 20.546], [3.025, 6.923, 16.45], [0.797, 5.987, 17.56], [2.865, 0.696, 20.747], [10.344, 2.165, 19.125], [8.554, 6.679, 18.913], [10.421, 5.881, 19.322], [5.35, 7.565, 22.988], [4.231, 5.815, 23.293], [2.826, 7.555, 22.808], [8.107, 2.323, 24.751], [7.667, 7.278, 20.678], [7.87, 0.388, 16.181], [3.877, 5.892, 21.201], [1.568, 7.564, 24.392], [1.567, 4.064, 24.399], [8.076, 4.069, 22.794], [5.125, 5.691, 17.252], [7.161, 6.934, 17.357], [8.076, 0.573, 22.794], [6.817, 0.57, 24.377], [1.419, 2.021, 20.511], [2.517, 7.541, 20.783], [8.107, 9.32, 24.744], [2.331, 3.946, 20.697], [3.85, 2.364, 21.192], [7.724, 0.637, 20.721], [2.824, 4.057, 22.815], [0.417, 9.317, 24.82], [4.233, 9.315, 23.285], [3.863, 0.29, 19.084], [1.569, 0.565, 24.395], [8.333, 0.546, 18.686], [0.104, 7.57, 22.998], [7.647, 3.94, 20.508], [5.669, 9.319, 24.806], [8.108, 5.823, 24.746], [1.418, 5.901, 20.764], [8.078, 7.567, 22.791], [6.74, 9.332, 20.606], [6.54, 5.719, 21.023], [5.347, 0.569, 22.992], [1.898, 2.435, 15.933], [5.023, 9.166, 19.406], [5.807, 7.597, 11.781], [7.628, 10.249, 17.507], [9.391, 5.042, 13.945], [9.151, 5.769, 21.109], [0.544, 7.97, 19.556], [0.237, 9.352, 20.164], [4.563, 5.994, 14.737], [1.355, 2.877, 13.749], [5.513, 7.792, 16.262], [7.86, 1.052, 13.82], [2.907, 4.927, 13.246], [6.135, 10.278, 17.955], [4.529, 6.599, 16.11], [3.638, 1.869, 16.31], [1.005, 1.363, 13.508], [1.04, 0.796, 14.931], [5.067, 2.36, 17.998], [8.069, 8.771, 17.424], [0.928, 2.142, 17.567], [8.036, 5.374, 16.514], [10.154, 1.2, 12.845], [1.456, 9.474, 21.123], [0.272, 0.004, 19.215], [0.592, 5.371, 12.25]]}, "structure_after_r2SCAN": {"cell_angstrom": [10.5, 10.5, 30.0], "elements": "O O O O O Si Si O Si Si Si O Si Si O O O Si O Si Si O O Si Si Si O O O O O Si O O O O O O O O Si O O O Si O O O O O O O O Si O O O Si Si O Si Si Si O Si O Si O O O O O Hf O O O Hf O Hf O O O O O O O Hf O O O Hf Hf O O O O Hf O O O O O O Hf Hf O Hf O Hf O O Hf O O Hf Hf O O Hf O Hf O Hf O Hf O Hf O O Hf O Hf O O Hf O O O O O O O Hf Hf O P Ac O O P O O O Ac Ac O P O P O Ac O O O O O O O", "tags": "101011000000111100101101001100010011001110100001010111001011010010110110211222221212112212212221212111111112222111222112211211122212121221211211111111111111111111111111", "positions_angstrom": [[10.251, 7.402, 10.691], [6.463, 9.793, 5.177], [2.145, 0.681, 12.686], [7.145, 3.904, 5.558], [7.707, 5.996, 12.57], [9.352, 0.784, 8.951], [5.062, 9.721, 6.015], [4.737, 3.018, 6.101], [2.286, 0.317, 6.095], [1.471, 7.931, 7.364], [6.609, 5.971, 8.45], [3.157, 4.156, 7.831], [1.208, 5.316, 16.201], [0.249, 5.846, 10.743], [1.345, 8.215, 8.914], [9.25, 2.796, 15.654], [5.326, 6.929, 8.076], [5.747, 4.28, 6.293], [1.932, 3.896, 15.92], [3.699, 2.698, 7.291], [0.46, 8.756, 10.127], [5.189, 2.358, 11.042], [3.79, 0.089, 5.459], [8.007, 3.089, 16.681], [8.681, 3.822, 6.126], [6.807, 9.943, 8.444], [9.95, 9.96, 9.709], [4.34, 3.036, 13.415], [4.597, 8.189, 5.905], [6.177, 4.528, 7.844], [0.676, 4.201, 8.47], [3.959, 2.139, 10.034], [8.748, 3.639, 7.746], [8.982, 10.395, 5.238], [0.558, 5.782, 14.828], [6.846, 5.885, 10.017], [1.889, 9.407, 6.806], [8.011, 6.479, 7.73], [9.755, 2.206, 9.659], [7.724, 0.719, 8.91], [2.149, 4.384, 9.107], [4.516, 2.015, 8.51], [5.397, 4.854, 11.952], [9.978, 0.842, 7.454], [9.97, 1.032, 5.838], [5.452, 10.163, 7.554], [8.366, 7.775, 5.415], [2.842, 3.37, 10.212], [2.732, 6.909, 7.111], [1.551, 9.265, 11.2], [0.962, 0.732, 5.231], [6.687, 9.895, 12.414], [3.046, 0.819, 10.253], [2.777, 10.278, 11.448], [9.45, 2.54, 5.479], [2.49, 1.681, 6.968], [7.041, 2.89, 12.962], [7.912, 9.303, 5.756], [5.747, 9.09, 11.405], [6.266, 9.271, 9.831], [9.066, 6.73, 6.47], [6.458, 6.079, 11.593], [4.341, 6.862, 6.766], [4.889, 5.607, 5.861], [5.56, 3.244, 12.404], [9.337, 5.275, 5.788], [9.744, 3.699, 9.013], [4.171, 9.535, 11.691], [0.046, 7.358, 6.8], [1.772, 5.695, 10.024], [9.546, 4.869, 10.137], [7.828, 9.237, 7.39], [8.964, 8.337, 23.099], [0.275, 3.016, 19.274], [6.753, 2.162, 16.358], [-0.423, -0.413, 22.82], [6.296, 6.587, 24.19], [5.145, 1.337, 24.629], [3.705, 1.335, 23.11], [2.336, 8.328, 24.572], [8.916, 8.318, 20.819], [-0.108, 4.837, 24.635], [5.913, 3.445, 18.796], [5.145, 4.84, 24.629], [8.461, 2.964, 18.378], [8.639, 1.31, 20.818], [6.297, 3.088, 24.195], [2.335, 4.832, 24.583], [5.75, 6.464, 19.036], [-0.422, 3.085, 22.823], [8.962, 1.337, 23.102], [4.483, 4.754, 19.314], [2.299, -0.415, 22.624], [4.825, 3.085, 22.814], [2.336, 1.328, 24.588], [3.26, 6.601, 19.082], [8.963, 4.837, 23.098], [3.159, 3.25, 18.937], [-0.107, 1.334, 24.639], [3.524, 8.333, 20.958], [6.092, 1.304, 20.351], [2.475, 6.359, 16.638], [0.214, 5.233, 17.452], [2.408, -0.301, 20.533], [9.915, 1.178, 18.992], [8.105, 5.88, 18.785], [9.914, 4.82, 19.169], [4.826, 6.583, 22.804], [3.708, 4.833, 23.109], [2.302, 6.573, 22.624], [7.584, 1.341, 24.567], [7.177, 6.385, 20.526], [7.537, -0.408, 16.021], [3.369, 4.86, 21.025], [1.045, 6.582, 24.209], [1.043, 3.082, 24.215], [7.553, 3.087, 22.61], [4.713, 5.094, 17.084], [6.765, 6.185, 17.295], [7.552, -0.409, 22.61], [6.293, -0.412, 24.193], [0.962, 1.042, 20.358], [2.014, 6.552, 20.599], [7.584, 8.338, 24.56], [1.949, 2.978, 20.471], [3.376, 1.363, 21.028], [7.197, -0.238, 20.51], [2.3, 3.075, 22.631], [-0.106, 8.335, 24.636], [3.71, 8.333, 23.101], [3.397, -0.615, 18.844], [1.045, -0.417, 24.211], [8.04, -0.202, 18.541], [-0.419, 6.588, 22.815], [7.158, 3.056, 20.31], [5.145, 8.337, 24.623], [7.585, 4.841, 24.562], [0.927, 4.882, 20.601], [7.555, 6.585, 22.608], [6.257, 8.458, 20.391], [6.051, 4.768, 20.868], [4.823, -0.413, 22.808], [1.169, 1.973, 15.853], [4.557, 8.265, 19.076], [5.67, 7.491, 11.695], [7.276, 9.53, 17.37], [9.158, 4.646, 13.708], [8.639, 4.771, 20.927], [0.083, 6.963, 19.466], [-0.222, 8.354, 20.039], [4.135, 6.061, 14.807], [1.052, 2.663, 13.658], [4.77, 7.467, 16.836], [7.914, 0.756, 13.832], [2.706, 4.674, 13.262], [5.82, 9.66, 17.903], [3.98, 6.246, 16.281], [2.904, 1.308, 16.113], [0.758, 1.195, 13.2], [0.441, 0.494, 14.539], [4.675, 1.548, 17.538], [7.614, 8.023, 17.346], [0.258, 1.08, 17.333], [7.654, 4.701, 16.376], [10.058, 1.126, 12.289], [0.971, 8.482, 21.03], [-0.128, -1.004, 19.086], [0.489, 5.292, 12.218]]}, "run_times": ["melt and quench of 2 cells with the learned potential PET-MAD, 64 runs (168 atoms): 2,144 to 7,727 s each on 4 vCPUs (AMD EPYC, Intel Xeon).", "r²SCAN relaxation, 127 runs (168 atoms): 392 to 2,006 s each on 16 vCPUs (AMD EPYC, Intel Xeon).", "HSE06 single point, 4 runs (168 atoms): 931 to 1,715 s each on 16 vCPUs (AMD EPYC, Intel Xeon)."]}